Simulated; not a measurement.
{"case": "Li as an interstitial at the interface of Si₀.₅Ge₀.₅ on Ge(001)", "method": "The results below are calculated by density functional theory, and not measured. Each follows the name of its functional. The learned potential PET-MAD relaxed 165 starting structures. From its lowest, the roomiest holes and displacements of the best, r²SCAN in our DFT code (PAW, 500 eV, Gaussian smearing of 0.1 eV) relaxed 30 to 0.02 eV/Å on a shifted 3×3 k-mesh, and gave the listed sites' values on 7×7. The cell keeps the clean superlattice's size. HSE06, also in our DFT code, ran on the whole cell at r²SCAN's structures. Its value is its difference from r²SCAN on 3×3, added to r²SCAN's. Taking that on 2×2 instead moves the energies and shifts that are given by up to 0.01 eV. For 1 of HSE06's sites our DFT code warned that a state with a gap or unpaired electrons might lie lower, which wasn't pursued. Band edges are the bulk crystal's in the same functional, placed in the cell by the potential at its atoms. For the lower density, only each region's lowest site, and any undistorted rival of a distorted one, were relaxed again by r²SCAN in a wider cell, with spin where they had it and values on 4×4. The meshes leave a change of under about 0.03 eV between the densities unresolved. A site has spin only where a moment is given. Nothing has spin–orbit coupling.", "check_against_measurements": "Eight partition energies, of B, P and As between Si or Ge and SiGe and of Be and Zn at junctions on GaAs and InP, were compared with values worked out from measured concentrations, after scaling to the measured alloy where that differed. r²SCAN had the preferred side right in all eight and missed them by 0.05 eV (root mean square), and HSE06 by 0.07 eV, against 0.12 eV for guessing no preference. Arsenic was tested only against Ge, and the values on Si are means over two ordered alloys, of which that with 25% Ge gave P no preference. No measurement tested the segregation energies to the interface itself, the shifts, the offsets, any interstitial, any other dopant or host, or any other sort of junction.", "numerical_checks": "In 13 cases at such junctions, r²SCAN single points in VASP came within 0.02 eV of our DFT code's for one segregation energy each and any shift, and a finer k-mesh moved those by up to 0.02 eV. A longer search found no lower site for that energy. In eight more, with Li, Na, Cu, Br, Tl, Pb, Sc and Cd, r²SCAN in VASP came within 0.03 eV.", "limits": "This is one ordered interface at 0 K, with one dopant atom in each cell. It has no steps, dislocations, vacancies, clusters or second phases, which can dominate a real sample, and nothing tests whether so much of the dopant would dissolve.", "interface": "Calculated figures here are r²SCAN's, unless another method is named. The cell is a coherent (001) superlattice of 28 Å of Ge and 27 Å of Si₀.₅Ge₀.₅, in the diamond structure, at r²SCAN's lattice constant of Ge (a = 5.676 Å). The Si₀.₅Ge₀.₅ is stretched by 2.3% in the plane. The Si₀.₅Ge₀.₅ is an ordered stand-in for the random alloy, in which every atom has two Ge and two Si neighbours. In r²SCAN the clean cell has a gap of only 0.28 eV on a k-mesh through Γ, so a small shift of the bands can move charge between the layers. The atoms and the period were relaxed in r²SCAN from the ideal lattice's sites. No intermixed or stepped interface was tried, and there are no dislocations.", "definitions": "The segregation energy is that of the cell with Li on the lowest site found at the interface, less that with it on the lowest found in one side's interior, both as an interstitial. It is negative where the dopant prefers the interface, which reaches from about 2.8 Å under the boundary to 2.7 Å over it. The boundary is the height at which Ge, below, meets Si₀.₅Ge₀.₅. The energies in sites count from that lowest site at the interface. Every cell is neutral and has one dopant, so in an interior too the dopants form a sheet. Its carriers can pass to the other side, 1 to 2 nm away, so that reference isn't a bulk crystal's at a set Fermi level. The shift is the rise that the dopant gives to the bands of Si₀.₅Ge₀.₅ against those of Ge, from the electrostatic potential at each side's deep atoms, followed along its slope to the boundary. Only one of the cell's two interfaces is doped. An offset is the edge of Si₀.₅Ge₀.₅ less that of Ge. Li was also tried in place of Ge or Si, with DFT only where the potential put that near the lowest. Sites that replace different atoms are compared at the chemical potentials that the crystals Ge and SiGe set.", "warnings": ["The alloy is one ordered arrangement. In r²SCAN two such alloys on Si departed from a steady trend with Ge by about 0.1 eV in the conduction offset and 0.06 eV in donors' energies, so smaller values needn't have a random alloy's sign.", "Some of these results are doubtful; see the notes after them."], "dopant_density_in_1e14_per_cm2": 1.55, "segregation_energy_eV": {"from the interior of Ge": {"r2SCAN": -0.07, "HSE06": -0.06}, "from the interior of Si₀.₅Ge₀.₅": {"r2SCAN": 0.11, "HSE06": 0.1}}, "band_offset_shift_eV": {"r2SCAN": null, "HSE06": null}, "lowest_site_at_the_interface": {"relaxed_in": "r2SCAN", "place": "the interface", "sort": "as an interstitial", "height_over_the_boundary_A": 2.1, "neighbours": "6 Ge at 2.50 to 2.87 Å and 4 Si at 2.52 to 2.86 Å"}, "partition_energy_eV": {"inside Si₀.₅Ge₀.₅ less inside Ge": {"r2SCAN": -0.18, "HSE06": -0.17}}, "band_offsets_eV": {"r2SCAN": {"clean": {"valence": -0.09, "conduction": -0.13}}, "HSE06": {"clean": {"valence": -0.11, "conduction": -0.23}}}, "at_a_lower_density_in_r2SCAN": {"dopant_density_in_1e14_per_cm2": 0.78, "segregation_energy_eV": {"from the interior of Ge": -0.03, "from the interior of Si₀.₅Ge₀.₅": 0.1}, "band_offset_shift_eV": null, "neighbours_at_the_interface": "6 Ge at 2.51 to 2.87 Å and 4 Si at 2.52 to 2.86 Å"}, "sites": [{"relaxed_in": "r2SCAN", "place": "the interior of Ge", "sort": "as an interstitial", "height_over_the_boundary_A": -14.9, "neighbours": "10 Ge at 2.54 to 2.88 Å", "counts_as_the_interface": false, "energy_eV": {"r2SCAN": 0.07}}, {"relaxed_in": "r2SCAN", "place": "the interior of Ge", "sort": "as an interstitial", "height_over_the_boundary_A": -13.5, "neighbours": "10 Ge at 2.54 to 2.88 Å", "counts_as_the_interface": false, "energy_eV": {"r2SCAN": 0.07, "HSE06": 0.06}}, {"relaxed_in": "r2SCAN", "place": "the interface", "sort": "as an interstitial", "height_over_the_boundary_A": -2.1, "neighbours": "10 Ge at 2.54 to 2.91 Å", "counts_as_the_interface": true, "energy_eV": {"r2SCAN": 0.01}, "band_offset_shift_eV": {"r2SCAN": null}}, {"relaxed_in": "r2SCAN", "place": "the interface", "sort": "as an interstitial", "height_over_the_boundary_A": -0.7, "neighbours": "9 Ge at 2.53 to 2.89 Å and 1 Si at 2.54 Å", "counts_as_the_interface": true, "energy_eV": {"r2SCAN": 0.0, "HSE06": 0.0}, "band_offset_shift_eV": {"r2SCAN": null, "HSE06": null}}, {"relaxed_in": "r2SCAN", "place": "the interface", "sort": "as an interstitial", "height_over_the_boundary_A": 0.7, "neighbours": "7 Ge at 2.51 to 2.86 Å and 3 Si at 2.53 to 2.87 Å", "counts_as_the_interface": true, "energy_eV": {"r2SCAN": 0.01}, "band_offset_shift_eV": {"r2SCAN": null}}, {"relaxed_in": "r2SCAN", "place": "the interface", "sort": "as an interstitial", "height_over_the_boundary_A": 2.1, "neighbours": "6 Ge at 2.50 to 2.87 Å and 4 Si at 2.52 to 2.86 Å", "counts_as_the_interface": true, "energy_eV": {"r2SCAN": 0.0, "HSE06": 0.0}, "band_offset_shift_eV": {"r2SCAN": null, "HSE06": null}}, {"relaxed_in": "r2SCAN", "place": "the interior of Si₀.₅Ge₀.₅", "sort": "as an interstitial", "height_over_the_boundary_A": 13.0, "neighbours": "4 Ge at 2.48 to 2.86 Å and 5 Si at 2.49 to 2.84 Å", "counts_as_the_interface": false, "energy_eV": {"r2SCAN": -0.01}}, {"relaxed_in": "r2SCAN", "place": "the interior of Si₀.₅Ge₀.₅", "sort": "as an interstitial", "height_over_the_boundary_A": 14.3, "neighbours": "6 Ge at 2.51 to 2.88 Å and 4 Si at 2.52 to 2.86 Å", "counts_as_the_interface": false, "energy_eV": {"r2SCAN": -0.11, "HSE06": -0.1}}], "change_in_an_electrons_potential_energy": {"about": "In r²SCAN, with the dopant on that lowest site: the median over the other atoms in slices of 4 Å, against the deep atoms of Ge.", "height_over_the_boundary_A": [-26, -22, -18, -13, -10, -6, -2, 2, 6, 10, 14, 18, 23, 26], "eV": [0.13, 0.08, 0.04, 0.0, -0.05, -0.11, -0.2, -0.24, -0.02, 0.13, 0.19, 0.21, 0.19, 0.16]}, "why_null": ["For r²SCAN's shift, HSE06's shift, the lower density's shift and a shift in sites: the doped cell has a partly filled band or bent bands, so that the shift depends on where it's read."], "structures": {"about": "Cartesian positions in Å, both relaxed in r²SCAN. The doped one has the lowest site at the interface, and began from PET-MAD's relaxed structure. Atoms count from 1.", "cell": [[8.0271, 0.0, 0.0], [0.0, 8.0271, 0.0], [0.0, 0.0, 55.6562]], "boundary_z": 28.35, "clean": ["Ge 0.008 -0.032 0.708", "Ge 4.022 3.981 0.708", "Ge 4.005 0.029 0.694", "Ge -0.008 4.042 0.694", "Ge 2.010 0.008 2.128", "Ge 6.024 4.022 2.128", "Ge 6.017 -0.009 2.113", "Ge 2.004 4.005 2.113", "Ge 1.998 2.010 3.546", "Ge 6.011 6.024 3.546", "Ge 2.015 6.017 3.530", "Ge 6.029 2.003 3.531", "Ge 4.017 2.008 4.949", "Ge 0.003 6.022 4.949", "Ge 4.010 6.019 4.964", "Ge -0.004 2.006 4.964", "Ge 0.001 -0.003 6.376", "Ge 4.015 4.010 6.376", "Ge 4.012 0.004 6.374", "Ge -0.001 4.017 6.374", "Ge 2.007 0.002 7.794", "Ge 6.021 4.015 7.794", "Ge 6.020 -0.001 7.792", "Ge 2.006 4.013 7.792", "Ge 2.006 2.008 9.213", "Ge 6.019 6.021 9.213", "Ge 2.008 6.020 9.210", "Ge 6.022 2.007 9.210", "Ge 4.015 2.008 10.629", "Ge 0.001 6.021 10.629", "Ge 4.013 6.021 10.631", "Ge 0.000 2.008 10.631", "Ge 0.000 0.001 12.048", "Ge 4.014 4.014 12.048", "Ge 4.014 0.002 12.049", "Ge 0.001 4.015 12.049", "Ge 2.007 0.002 13.467", "Ge 6.021 4.015 13.467", "Ge 6.021 0.001 13.467", "Ge 2.008 4.015 13.467", "Ge 2.007 2.008 14.886", "Ge 6.021 6.022 14.885", "Ge 2.008 6.022 14.885", "Ge 6.021 2.008 14.885", "Ge 4.014 2.008 16.304", "Ge 0.001 6.021 16.304", "Ge 4.014 6.022 16.304", "Ge 0.001 2.009 16.304", "Ge 0.000 0.002 17.721", "Ge 4.014 4.016 17.721", "Ge 4.015 0.002 17.723", "Ge 0.001 4.015 17.724", "Ge 2.006 0.002 19.140", "Ge 6.019 4.015 19.140", "Ge 6.023 0.002 19.142", "Ge 2.009 4.016 19.142", "Ge 2.008 2.008 20.558", "Ge 6.022 6.021 20.558", "Ge 2.007 6.023 20.560", "Ge 6.021 2.010 20.560", "Ge 4.013 2.005 21.979", "Ge 0.000 6.018 21.978", "Ge 4.016 6.025 21.976", "Ge 0.002 2.012 21.976", "Ge -0.003 0.003 23.388", "Ge 4.011 4.016 23.388", "Ge 4.018 0.000 23.404", "Ge 0.004 4.013 23.403", "Ge 1.999 -0.002 24.807", "Ge 6.013 4.011 24.807", "Ge 6.030 0.005 24.822", "Ge 2.016 4.018 24.821", "Ge 2.011 2.000 26.224", "Ge 6.025 6.013 26.224", "Ge 2.005 6.030 26.239", "Ge 6.018 2.016 26.239", "Ge 4.007 1.978 27.658", "Ge -0.007 5.991 27.659", "Ge 4.023 6.053 27.644", "Ge 0.010 2.039 27.644", "Ge -0.031 0.010 29.034", "Ge 3.982 4.023 29.034", "Si 4.040 -0.006 29.048", "Si 0.026 4.007 29.048", "Ge 2.024 -0.031 30.397", "Ge 6.037 3.982 30.397", "Si 6.000 0.026 30.411", "Si 1.986 4.040 30.411", "Ge 2.036 2.024 31.762", "Ge 6.049 6.037 31.763", "Si 1.978 6.001 31.776", "Si 5.992 1.987 31.776", "Si 4.031 1.984 33.140", "Si 0.017 5.998 33.140", "Ge 3.994 6.042 33.127", "Ge -0.020 2.029 33.127", "Ge -0.025 -0.020 34.498", "Ge 3.989 3.993 34.498", "Si 4.034 0.017 34.499", "Si 0.020 4.031 34.499", "Ge 2.027 -0.025 35.862", "Ge 6.040 3.989 35.862", "Si 5.998 0.020 35.864", "Si 1.985 4.033 35.864", "Ge 2.028 2.027 37.227", "Ge 6.042 6.040 37.227", "Si 1.984 5.998 37.229", "Si 5.997 1.986 37.229", "Si 4.032 1.985 38.594", "Si 0.019 5.999 38.593", "Ge 3.991 6.041 38.592", "Ge -0.023 2.028 38.591", "Ge -0.024 -0.022 39.957", "Ge 3.990 3.991 39.958", "Si 4.032 0.019 39.957", "Si 0.019 4.033 39.957", "Ge 2.026 -0.023 41.322", "Ge 6.041 3.991 41.322", "Si 5.998 0.020 41.322", "Si 1.984 4.034 41.322", "Ge 2.027 2.028 42.687", "Ge 6.040 6.042 42.687", "Si 1.984 5.999 42.687", "Si 5.998 1.985 42.686", "Si 4.032 1.986 44.051", "Si 0.019 5.999 44.052", "Ge 3.990 6.041 44.051", "Ge -0.024 2.028 44.051", "Ge -0.023 -0.023 45.417", "Ge 3.990 3.991 45.417", "Si 4.032 0.020 45.415", "Si 0.018 4.034 45.415", "Ge 2.028 -0.022 46.781", "Ge 6.041 3.992 46.782", "Si 5.997 0.020 46.780", "Si 1.983 4.034 46.780", "Ge 2.026 2.029 48.146", "Ge 6.039 6.043 48.146", "Si 1.984 5.998 48.144", "Si 5.998 1.985 48.144", "Si 4.033 1.988 49.509", "Si 0.019 6.002 49.509", "Ge 3.988 6.038 49.511", "Ge -0.025 2.025 49.510", "Ge -0.021 -0.023 50.881", "Ge 3.993 3.990 50.882", "Si 4.030 0.021 50.868", "Si 0.016 4.034 50.868", "Ge 2.034 -0.018 52.246", "Ge 6.048 3.996 52.246", "Si 5.991 0.019 52.233", "Si 1.977 4.032 52.233", "Ge 2.022 2.038 53.612", "Ge 6.037 6.051 53.611", "Si 1.986 5.993 53.598", "Si 5.999 1.980 53.598", "Si 4.039 2.013 54.960", "Si 0.026 6.026 54.961", "Ge 3.981 6.011 54.974", "Ge -0.033 1.997 54.974"], "doped": ["Ge -0.024 -0.138 0.781", "Ge 3.990 3.875 0.781", "Ge 3.973 -0.077 0.767", "Ge -0.041 3.937 0.767", "Ge 1.977 -0.098 2.201", "Ge 5.991 3.916 2.200", "Ge 5.985 -0.115 2.185", "Ge 1.971 3.899 2.185", "Ge 1.965 1.904 3.617", "Ge 5.978 5.918 3.617", "Ge 1.982 5.911 3.601", "Ge 5.996 1.897 3.601", "Ge 3.984 1.902 5.018", "Ge -0.030 5.916 5.018", "Ge 3.977 5.913 5.034", "Ge -0.037 1.900 5.034", "Ge -0.032 -0.109 6.445", "Ge 3.981 3.904 6.445", "Ge 3.979 -0.102 6.442", "Ge -0.035 3.912 6.442", "Ge 1.974 -0.104 7.862", "Ge 5.987 3.910 7.862", "Ge 5.986 -0.106 7.860", "Ge 1.973 3.907 7.860", "Ge 1.972 1.903 9.280", "Ge 5.985 5.916 9.280", "Ge 1.974 5.915 9.277", "Ge 5.988 1.901 9.277", "Ge 3.980 1.903 10.695", "Ge -0.033 5.916 10.694", "Ge 3.979 5.916 10.697", "Ge -0.034 1.902 10.697", "Ge -0.034 -0.105 12.113", "Ge 3.980 3.909 12.114", "Ge 3.979 -0.104 12.114", "Ge -0.034 3.910 12.113", "Ge 1.972 -0.104 13.531", "Ge 5.986 3.910 13.531", "Ge 5.987 -0.105 13.531", "Ge 1.972 3.910 13.531", "Ge 1.972 1.903 14.948", "Ge 5.986 5.916 14.949", "Ge 1.973 5.917 14.949", "Ge 5.987 1.903 14.948", "Ge 3.979 1.903 16.365", "Ge -0.034 5.917 16.367", "Ge 3.980 5.917 16.367", "Ge -0.034 1.904 16.367", "Ge -0.034 -0.103 17.784", "Ge 3.979 3.909 17.782", "Ge 3.980 -0.103 17.784", "Ge -0.033 3.910 17.786", "Ge 1.973 -0.103 19.200", "Ge 5.984 3.910 19.200", "Ge 5.987 -0.101 19.203", "Ge 1.975 3.911 19.202", "Ge 1.974 1.903 20.619", "Ge 5.985 5.917 20.616", "Ge 1.975 5.919 20.619", "Ge 5.986 1.906 20.622", "Ge 3.978 1.901 22.041", "Ge -0.035 5.915 22.030", "Ge 3.982 5.922 22.038", "Ge -0.032 1.908 22.037", "Ge -0.037 -0.105 23.442", "Ge 3.977 3.913 23.451", "Ge 3.983 -0.103 23.466", "Ge -0.031 3.915 23.459", "Ge 1.961 -0.110 24.863", "Ge 5.981 3.915 24.865", "Ge 5.999 -0.104 24.879", "Ge 1.978 3.922 24.879", "Ge 1.945 1.898 26.270", "Ge 5.999 5.912 26.291", "Ge 1.960 5.927 26.305", "Ge 6.017 1.913 26.286", "Ge 3.975 1.863 27.648", "Ge -0.040 5.886 27.734", "Ge 3.986 5.950 27.699", "Ge -0.025 1.936 27.736", "Ge -0.069 -0.105 29.114", "Ge 3.944 3.850 29.071", "Si 4.012 -0.054 29.095", "Si -0.005 3.914 29.129", "Ge 1.983 -0.124 30.491", "Ge 6.021 3.860 30.491", "Si 5.970 -0.059 30.502", "Si 1.936 3.926 30.504", "Ge 2.010 1.925 31.875", "Ge 6.077 5.942 31.908", "Si 1.895 5.888 31.913", "Si 5.950 1.878 31.884", "Si 4.004 1.874 33.245", "Si -0.001 5.886 33.313", "Ge 3.952 5.940 33.269", "Ge -0.059 1.925 33.226", "Ge -0.057 -0.108 34.622", "Ge 3.954 3.872 34.612", "Si 4.003 -0.074 34.612", "Si -0.009 3.905 34.623", "Ge 2.001 -0.131 35.977", "Ge 6.007 3.878 35.975", "Si 5.960 -0.081 35.976", "Si 1.952 3.926 35.977", "Ge 2.000 1.922 37.339", "Ge 6.011 5.936 37.332", "Si 1.950 5.890 37.333", "Si 5.961 1.877 37.338", "Si 4.002 1.877 38.702", "Si -0.012 5.891 38.694", "Ge 3.957 5.935 38.694", "Ge -0.057 1.922 38.696", "Ge -0.056 -0.130 40.057", "Ge 3.958 3.885 40.059", "Si 4.002 -0.088 40.058", "Si -0.012 3.928 40.056", "Ge 1.996 -0.130 41.419", "Ge 6.010 3.885 41.420", "Si 5.966 -0.087 41.419", "Si 1.951 3.928 41.419", "Ge 1.996 1.922 42.781", "Ge 6.010 5.935 42.782", "Si 1.952 5.892 42.782", "Si 5.966 1.878 42.780", "Si 4.001 1.879 44.143", "Si -0.012 5.893 44.144", "Ge 3.958 5.935 44.143", "Ge -0.056 1.921 44.143", "Ge -0.055 -0.129 45.507", "Ge 3.958 3.884 45.506", "Si 4.001 -0.086 45.505", "Si -0.013 3.927 45.505", "Ge 1.996 -0.128 46.869", "Ge 6.010 3.885 46.869", "Si 5.965 -0.086 46.867", "Si 1.952 3.927 46.867", "Ge 1.995 1.923 48.231", "Ge 6.008 5.936 48.231", "Si 1.952 5.892 48.229", "Si 5.966 1.878 48.230", "Si 4.001 1.882 49.592", "Si -0.012 5.895 49.592", "Ge 3.957 5.932 49.593", "Ge -0.057 1.919 49.593", "Ge -0.053 -0.130 50.962", "Ge 3.961 3.884 50.962", "Si 3.998 -0.085 50.949", "Si -0.015 3.928 50.949", "Ge 2.003 -0.124 52.325", "Ge 6.016 3.889 52.325", "Si 5.959 -0.088 52.312", "Si 1.945 3.926 52.312", "Ge 1.991 1.931 53.688", "Ge 6.004 5.945 53.688", "Si 1.954 5.887 53.675", "Si 5.967 1.873 53.675", "Si 4.007 1.907 55.035", "Si -0.006 5.921 55.035", "Ge 3.949 5.904 55.049", "Ge -0.064 1.891 55.049", "Li 3.993 5.895 30.520"]}, "notes_on_the_results": {"warnings": ["In r²SCAN Li lies lower inside Si₀.₅Ge₀.₅ than on any site that was found at the interface."]}, "run_times": ["r²SCAN relaxation in our DFT code, 25 runs (160 to 161 atoms): 175 to 642 s each on 16 vCPUs (AMD EPYC).", "search of the dopant's sites with the learned potential PET-MAD (160 atoms): 358 s on 16 vCPUs (Intel Xeon).", "r²SCAN relaxation in our DFT code, 10 runs (161 to 321 atoms): 155 to 457 s each on 32 vCPUs (AMD EPYC).", "r²SCAN single point in our DFT code, 13 runs (160 to 161 atoms): 177 to 248 s each on 32 vCPUs (AMD EPYC).", "HSE06 single point in our DFT code, 5 runs (160 to 161 atoms): 241 to 334 s each on 60 vCPUs (Intel Xeon).", "r²SCAN single point in our DFT code, 10 runs (160 to 161 atoms): 74 to 226 s each on 16 vCPUs (AMD EPYC).", "HSE06 single point in our DFT code, 5 runs (160 to 161 atoms): 117 to 148 s each on 32 vCPUs (AMD EPYC).", "r²SCAN single point in our DFT code, 4 runs (320 to 321 atoms): 235 to 485 s each on 60 vCPUs (AMD EPYC, Intel Xeon).", "r²SCAN band edges of a bulk crystal in our DFT code, 4 runs (2 to 8 atoms): 4 to 16 s each on 16 vCPUs (AMD EPYC).", "HSE06 band edges of a bulk crystal in our DFT code, 2 runs (2 to 8 atoms): 6 to 23 s each on 16 vCPUs (AMD EPYC)."]}